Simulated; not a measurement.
{"formula": "Sr5In2P6", "space_group": "Pbam", "property": "surface energy and band edges", "of": {"face": "(0 1 0)", "termination": "half a plane of Sr, with Sr at 0.18 Å and P at 1.12 Å beneath it as cut"}, "method": {"name": "r²SCAN+rVV10 on a slab, with HSE06 for the band edges that are marked so", "program": "dft", "known_error": "In our tests on ten faces, ionisation energies were on average 0.4 eV off in HSE06 and 0.8 in r²SCAN, and up to 1.1 and 1.7 too low (MgO), and seven faces' affinities 0.3 and 0.4 eV off on average, and up to 0.9 and 1.2; the surface energy is untested."}, "notes": ["The band edges given are the crystal's own.", "Broken P–P bonds may be left dangling, and a face that rebonds can have a far lower energy and other band edges.", "The surface stress is rough: in our test on one face of a metal, it went from 0.8 to 1.9 N/m with the mesh and the thickness.", "The cut leaves half of one plane on each side, and a face that ends in a whole plane can have very different values.", "The cut breaks 17.9 Sr–P (3.09 to 3.23 Å) and 2.0 P–P (2.27 Å) bonds per nm², for the two new faces together.", "The slab is bare and stoichiometric. A learned potential (PET-OMat) chose its cut and starting positions, from which r²SCAN+rVV10 relaxed it, with its middle held. A reconstruction may have been missed."], "caution": "Some of these results are doubtful; see the notes after them.", "values": {"surface_energy_J_per_m2": 1.0, "ionisation_energy_eV": 2.54, "electron_affinity_eV": 1.95, "ionisation_energy_hse06_eV": 2.73, "electron_affinity_hse06_eV": 1.74, "work_function_eV": 2.7, "gap_at_face_eV": 0.0, "tensile_surface_stress_averaged_over_directions_N_per_m": -0.2, "outer_atoms_move_out_from_slab_middle_A": {"Sr": -0.32}}, "structure": {"cell": {"a": 11.792, "b": 13.554, "c": 4.27}, "sites": [["Sr", "2a", 0, 0, 0], ["Sr", "4g", 0.0846, 0.2558, 0], ["Sr", "4g", 0.1776, 0.5131, 0], ["In", "4h", 0.1727, 0.7152, 0.5], ["P", "4g", 0.1617, 0.8202, 0], ["P", "4h", 0.0157, 0.4174, 0.5], ["P", "4h", 0.1546, 0.1015, 0.5]], "relaxed_in": "r²SCAN+rVV10", "starting_structure": "a guess, made by putting other elements into another crystal's structure, and relaxing or resizing it with learned potentials", "slab": {"atoms": 104, "thickness_A": 27.1, "surface_cell": {"a": 8.54, "b": 11.79, "gamma": 90.0}}}, "ground_state": {"method": "r²SCAN+rVV10", "program": "dft", "energy_above_hull_meV_per_atom": 0, "magnetic_order": "none"}, "notes_on_the_results": {"notes": ["The face has states of its own at the Fermi level. Moments or a larger reconstruction could open a gap and lower the energy.", "In the slab's middle the Fermi level lies 0.2 eV under the crystal's gap. In a thick crystal, charge would pass between the face and the inside and bend the bands, so the ionisation energy and the affinity may be too low by about as much.", "HSE06 was run on a mesh that is coarse for a slab with no gap, so its band edges are less sure.", "Another cut of this face gives 1.09 J/m².", "The remaining notes are on the crystal's structure and ground state.", "At its size, the gap in r²SCAN+rVV10 is typically 20 to 40% too narrow, by our tests, and can be under half the real one."]}, "run_times": {"this_property": ["The learned potential PET-OMat, first guess at the structure, which DFT may not use (26 atoms): 11 s on 4 vCPUs (AMD EPYC).", "The learned potential PET-OMat, screening and relaxations of candidate slabs, 3 runs (at most 128 atoms): from 72 s (1 face) to 6.4 min (12 faces) on 16 vCPUs (AMD EPYC), summing to 9.3 min.", "r²SCAN+rVV10 single point, 26 runs: from 12 s (26 atoms, 63 k-points) to 5.8 min (78 atoms, 52 k-points, cell with vacuum) on 16 vCPUs (AMD EPYC), summing to 40 min.", "r²SCAN+rVV10 single point (156 atoms, 28 k-points, cell with vacuum): 16 min on 32 vCPUs (Intel Xeon).", "r²SCAN+rVV10 single point (26 atoms, 8 k-points, cell with vacuum): 30 s on 4 vCPUs (AMD EPYC).", "r²SCAN+rVV10 relaxation in a fixed cell, 10 runs (cell with vacuum): from 23 s (26 atoms, 12 k-points, 6 steps) to 5.5 min (156 atoms, 6 k-points, 5 steps) on 16 vCPUs, summing to 19 min.", "r²SCAN+rVV10 single point with band energies, 3 runs: from 12 s (26 atoms, 32 k-points, bands at 1 k-point) to 16 min (156 atoms, 8 k-points, bands at 14 k-points, cell with vacuum) on 16 vCPUs, summing to 18 min.", "r²SCAN+rVV10 single point with band energies (26 atoms, 24 k-points, bands at 1 k-point): 29 s on 4 vCPUs (AMD EPYC).", "HSE06 single point with band energies (26 atoms, 12 k-points, bands at 4 k-points): 26 s on 32 vCPUs (AMD EPYC).", "HSE06 single point, 4 runs (cell with vacuum): from 77 s (26 atoms, 10 k-points) to 6.9 min (104 atoms, 2 k-points) on 16 vCPUs, summing to 13 min.", "Together these used 35 vCPU-hours.", "These runs were for 6 cuts of its faces together."]}}